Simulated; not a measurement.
{"formula": "MgIn2O4", "space_group": "Imma", "property": "band gap under pressure", "method": {"name": "r²SCAN, from cells of slightly less and more volume with the shape and atoms relaxed, at 0 K", "program": "dft", "known_error": "In our tests of r²SCAN on nine mostly stiff crystals without moments, the gap's dE/d ln V was on average 1.0 eV from the measured one and its dE/dP 7 meV per GPa, though a soft crystal's error per GPa can be many times that."}, "notes": ["The remaining notes are on the crystal's structure and ground state.", "The gap of an oxide of Zn, Cd, In or tetravalent Sn in r²SCAN is often half the real one."], "structure": {"cell": {"a": 6.241, "b": 6.357, "c": 8.847}, "sites": [["Mg", "4c", 0.25, 0.25, 0.25], ["In", "4a", 0, 0, 0], ["In", "4e", 0, 0.25, 0.6308], ["O", "8h", 0, 0.0241, 0.2428], ["O", "8i", 0.2358, 0.25, 0.0119]], "relaxed_in": "r²SCAN", "starting_structure": "a calculated one from the Materials Project"}, "values": {"gap_slope_with_pressure_meV_per_GPa": 31.0, "gap_slope_with_log_volume_eV": -4.84, "least_direct_gap_slope_with_log_volume_eV": -4.84, "hydrostatic_bulk_modulus_GPa": 156}, "ground_state": {"method": "r²SCAN", "program": "dft", "energy_above_hull_meV_per_atom": 33, "band_gap_eV": 2.01, "magnetic_order": "none"}, "notes_on_the_results": {"notes": ["With 2% less and more volume (steps of 0.02 in ln V), and the shape and atoms relaxed, the pressure changes by +3.26 and −2.99 GPa, which is a bulk modulus of 156 GPa. Each 1% of volume changes a by 0.37%, b by 0.30% and c by 0.33%.", "The r²SCAN gap changes by +97 meV when squeezed and by −97 meV when stretched, so dE/d ln V is −4.84 eV and dE/dP is 31.0 meV per GPa.", "The gap stays direct, so the least direct gap has nearly the same slope."]}, "run_times": {"this_property": ["r²SCAN relaxation in a fixed cell, 8 runs (14 atoms, 6×6×6 k-mesh): from 8 s (1 step) to 18 s (4 steps) on 16 vCPUs (AMD EPYC), summing to 99 s.", "r²SCAN single point with band energies, 3 runs (14 atoms, 4×4×4 k-mesh, bands at 55 k-points): 13 to 15 s each on 4 vCPUs (AMD EPYC), summing to 41 s.", "Together these used 29 vCPU-minutes."]}}